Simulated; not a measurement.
{"formula": "ZrIr4Zn2Sn", "space_group": "P4/mmm", "property": "band gap", "method": {"name": "HSE06, without phonons or spin–orbit coupling", "program": "dft", "known_error": "In our tests HSE06 closed several narrow gaps, of up to 0.3 eV, and an optical one of 0.75 eV. A zero can also be false where the real crystal has a lower symmetry."}, "structure": {"cell": {"a": 4.241, "c": 6.864}, "sites": [["Zr", "1a", 0, 0, 0], ["Ir", "4i", 0, 0.5, 0.2558], ["Zn", "1b", 0, 0, 0.5], ["Zn", "1c", 0.5, 0.5, 0], ["Sn", "1d", 0.5, 0.5, 0.5]], "relaxed_in": "r²SCAN", "starting_structure": "a calculated one from the Open Quantum Materials Database"}, "values": {"band_gap_eV": 0.0, "band_gap_with_spin_orbit_eV": null}, "ground_state": {"method": "r²SCAN", "program": "dft", "energy_above_hull_meV_per_atom": 61, "band_gap_eV": 0.0, "band_gap_with_spin_orbit_eV": 0.0, "magnetic_order": "none"}, "notes_on_the_results": {"notes": ["HSE06 with spin–orbit coupling wasn't run, since so plain a metal would have no gap with it either."]}, "run_times": {"this_property": ["HSE06 single point with band energies (8 atoms, 128 k-points, bands at 8 k-points): 20 s on 16 vCPUs (AMD EPYC)."]}}